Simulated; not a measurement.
{"formula": "C10H7BrN2O2", "space_group": "P-1", "property": "spin–orbit splittings at the band edges", "method": {"name": "r²SCAN with spin–orbit coupling", "program": "dft", "known_error": "In our tests on 11 semiconductors with no atom heavier than tellurium, r²SCAN's split-off energies were typically 5% under the measured ones (in Carrier and Wei, arXiv:cond-mat/0403409), while its gaps are usually too narrow, and its spin splittings have had only one test against measurement (Sakano et al., arXiv:1205.3005)."}, "notes": ["The bands, and so the gap, were made self-consistent with spin–orbit coupling, with no atom moved.", "The crystal has an inversion, which with time reversal keeps every level twofold, so no band's spins are split.", "Coordinates of k are in the reciprocal axes of the conventional cell."], "caution": "The crystal's structure or ground state is in some doubt; see the notes after the results.", "values": {"r²SCAN_gap_without_the_coupling_eV": 1.66, "r²SCAN_gap_with_the_coupling_eV": 1.66, "valence_top_at": "near k = (0.33, 0.5, 0.17)", "conduction_bottom_at": "zone-boundary point k = (0.5, 0.5, 0.5)", "valence_spin_splitting_meV": 0, "valence_spin_splitting_coefficient_α_eV_Å": 0, "conduction_spin_splitting_meV": 0, "conduction_spin_splitting_coefficient_α_eV_Å": 0}, "structure": {"cell": {"a": 5.851, "b": 7.409, "c": 11.299, "alpha": 76.85, "beta": 77.7, "gamma": 86.46}, "sites": [["C", "2i", 0.0237, 0.4482, 0.3583], ["C", "2i", 0.024, 0.9485, 0.7349], ["C", "2i", 0.0455, 0.6184, 0.1476], ["C", "2i", 0.0638, 0.1177, 0.1358], ["C", "2i", 0.0822, 0.4402, 0.7312], ["C", "2i", 0.1479, 0.9485, 0.3128], ["C", "2i", 0.2569, 0.396, 0.327], ["C", "2i", 0.2793, 0.5631, 0.1169], ["C", "2i", 0.349, 0.9491, 0.2129], ["C", "2i", 0.3852, 0.4505, 0.2066], ["H", "2i", 0.0763, 0.5968, 0.5483], ["H", "2i", 0.1457, 0.8764, 0.4073], ["H", "2i", 0.1987, 0.9187, 0.6885], ["H", "2i", 0.2262, 0.2125, 0.9093], ["H", "2i", 0.2623, 0.3953, 0.7068], ["H", "2i", 0.3778, 0.6129, 0.0237], ["H", "2i", 0.4335, 0.5929, 0.8172], ["O", "2i", 0.29, 0.054, 0.1039], ["O", "2i", 0.4581, 0.1215, 0.7888], ["N", "2i", 0.0446, 0.778, 0.9431], ["N", "2i", 0.0661, 0.2694, 0.9397], ["Br", "2i", 0.4003, 0.2461, 0.4527]], "relaxed_in": "r²SCAN+rVV10", "starting_structure": "a measured one from the Crystallography Open Database"}, "ground_state": {"method": "r²SCAN+rVV10", "program": "dft", "energy_above_hull_meV_per_atom": 346, "magnetic_order": "none"}, "notes_on_the_results": {"notes": ["Without the coupling, neither edge is a threefold level that lies clear of the other bands, so no split-off energy is given.", "The remaining notes are on the crystal's structure and ground state.", "In our tests on crystals of molecules, so narrow a gap in r²SCAN+rVV10 was typically 25 to 40% narrower than HSE06's, which may itself be too narrow."]}, "run_times": {"this_property": ["r²SCAN single point, 2 runs (44 atoms): 6 s (24 k-points) and 15 s (96 k-points) on 16 vCPUs (AMD EPYC).", "r²SCAN single point with band energies, 3 runs (44 atoms, 24 k-points): from 7 s (bands at 15 k-points) to 18 s (bands at 108 k-points) on 16 vCPUs (AMD EPYC), summing to 36 s.", "r²SCAN+SOC single point with band energies (44 atoms, 24 k-points, with a search for the band edges over many further k-points): 22 s on 16 vCPUs (AMD EPYC).", "Together these used 21 vCPU-minutes."]}}